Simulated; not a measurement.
{"formula": "SrIr6In6", "space_group": "Immm", "property": "optical response and colour of a metal", "method": {"name": "r²SCAN", "program": "dft", "known_error": "In our tests on 21 metals, its reflectance near 633 nm missed the measured one by 4 percentage points in the median, but by 19 to 28 in copper, TiN and AuAl₂, and in an earlier test by 38 in VN."}, "notes": ["The spectrum is that of independent particles, without local fields or spin–orbit coupling. The free electrons' damping isn't calculated, but taken as 0.1 eV. The transitions between bands are smeared by 0.1 eV, and their lifetimes, which would smooth peaks and dips, are left out.", "A reflectance is a flat surface's at normal incidence, and the colour is that of its mirror reflection in daylight. They and ε are means over polarisations. The film is free-standing and has that mean ε, and the sunlight is AM1.5G. The sphere is far smaller than the wavelength, and a value for a range is a mean over photon energy.", "The lowest plasmon is taken as the first energy at which ε₁ rises through zero with an ε₂ under 2, or under 5 if that zero is sharp. The strongest peak of energy loss can lie far higher. Over 8 eV ε₁ often grazes zero, so the plasmon can be many eV wide, and another zero could have counted. Its energy hasn't been tested against measurement."], "structure": {"cell": {"a": 5.613, "b": 8.992, "c": 9.673}, "sites": [["Sr", "2a", 0, 0, 0], ["Ir", "4h", 0, 0.2565, 0.5], ["Ir", "8k", 0.25, 0.25, 0.25], ["In", "4g", 0, 0.3396, 0], ["In", "4i", 0, 0, 0.3411], ["In", "4j", 0.5, 0, 0.1766]], "relaxed_in": "r²SCAN", "starting_structure": "a calculated one from the Alexandria database"}, "values": {"unscreened_plasma_energy_of_free_electrons_eV": 3.72, "least_unscreened_plasma_energy_over_polarisations_eV": 2.32, "polarisation_of_plasmon_and_onset": "along b", "lowest_plasmon_eV": 13.01, "interband_onset_eV": null, "reflectance_percent": {"450 nm": 50, "550 nm": 58, "633 nm": 56, "650 nm": 56}, "permittivity_at_633_nm": {"ε1": -2.3, "ε2": 17}, "interband_ε2": {"0.5 eV": 63, "0.75 eV": 50, "1 eV": 37, "1.25 eV": 25, "1.5 eV": 22, "2 eV": 17, "3 eV": 8.7, "5 eV": 8.2}, "plasmonic_quality_−ε1/ε2_at_633_nm": 0.14, "colour_CIELAB": {"L*": 80, "a*": -2, "b*": 7, "C*": 7}, "sunlight_absorbed_by_an_opaque_piece_percent": 39, "daylight_through_a_10_nm_film_percent": 29, "width_of_hyperbolic_range_eV": 0.0, "absorption_of_a_small_sphere_in_water_um2_per_um3": {"400 to 700 nm": 21, "700 to 1350 nm": 5.4}, "mean_interband_ε2_from_800_to_2500_nm": 38}, "ground_state": {"method": "r²SCAN", "program": "dft", "energy_above_hull_meV_per_atom": 46, "magnetic_order": "none"}, "notes_on_the_results": {"notes": ["The free electrons' plasma energy is 3.72 eV (2.4 along a, 5.5 along b and 2.3 along c). The plasmon is given for light polarised along b, where the crystal conducts best. That polarisation's ε₁ first rises through zero at 3.75 eV, but with an ε₂ of 5.7 that is too damped to count as a plasmon. The lowest zero that is sharp, or has little loss, is the plasmon at 13.01 eV.", "Up to 8 eV, the mean ε₂ of the transitions between bands has a local peak of 9.4 at 4.8 eV. For light polarised along b, the ε₂ of the transitions between bands is already over 1 at 0.3 eV, the lowest energy that is looked at, so no onset is given. A clear window, in which it stays under 1 just above the plasmon, is looked for only where the plasmon lies under 5 eV.", "At 633 nm, by axis, ε is 4.2 + 17i along a, −13 + 15i along b and 1.8 + 20i along c. Depending on the polarisation, it reflects 48% along a, 70% along b and 52% along c, a contrast of 22 points.", "The absorption of a small sphere of it in water has no strong, clear peak between 0.5 and 5 eV, but rises to 49 μm² per μm³ by 5 eV. The sphere's plasmon needs ε₁ near −3.5 and a small ε₂.", "From 5.12 eV to 6.13 eV, ε₁ is negative for one polarisation and positive for another, and that is the widest of several such stretches. But to count as hyperbolic it has to be larger in size than ε₂ in both, and no such range is 0.05 eV wide. Within that stretch it comes nearest at 5.36 eV, where ε is 2.5 + 8.3i along a, −1.5 + 7.2i along b and 2.7 + 8.7i along c."]}, "run_times": {"this_property": ["r²SCAN single point with independent-particle optics (13 atoms, 256 k-points, 128-point k-mesh for the optics, 203 bands, k·p interpolation between the k-points): 2.8 min on 4 vCPUs (AMD EPYC)."]}}